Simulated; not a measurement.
{"formula": "BaPt3Ga2", "space_group": "P6/mmm", "property": "optical response and colour of a metal", "method": {"name": "r²SCAN", "program": "dft", "known_error": "In our tests on 21 metals, its reflectance near 633 nm missed the measured one by 4 percentage points in the median, but by 19 to 28 in copper, TiN and AuAl₂, and in an earlier test by 38 in VN."}, "notes": ["The spectrum is that of independent particles, without local fields or spin–orbit coupling. The free electrons' damping isn't calculated, but taken as 0.1 eV. The transitions between bands are smeared by 0.1 eV, and their lifetimes, which would smooth peaks and dips, are left out.", "A reflectance is a flat surface's at normal incidence, and the colour is that of its mirror reflection in daylight. They and ε are means over polarisations. The film is free-standing and has that mean ε, and the sunlight is AM1.5G. The sphere is far smaller than the wavelength, and a value for a range is a mean over photon energy.", "The lowest plasmon is taken as the first energy at which ε₁ rises through zero with an ε₂ under 2, or under 5 if that zero is sharp. The strongest peak of energy loss can lie far higher. Over 8 eV ε₁ often grazes zero, so the plasmon can be many eV wide, and another zero could have counted. Its energy hasn't been tested against measurement."], "values": {"unscreened_plasma_energy_of_free_electrons_eV": 5.35, "least_unscreened_plasma_energy_over_polarisations_eV": 3.16, "polarisation_of_plasmon_and_onset": "along c", "lowest_plasmon_eV": 12.58, "interband_onset_eV": null, "reflectance_percent": {"450 nm": 58, "550 nm": 63, "633 nm": 68, "650 nm": 68}, "permittivity_at_633_nm": {"ε1": -9.7, "ε2": 14}, "interband_ε2": {"0.5 eV": 33, "0.75 eV": 37, "1 eV": 48, "1.25 eV": 32, "1.5 eV": 20, "2 eV": 13, "3 eV": 5.6, "5 eV": 6.2}, "plasmonic_quality_−ε1/ε2_at_633_nm": 0.71, "colour_CIELAB": {"L*": 84, "a*": 0, "b*": 6, "C*": 6}, "sunlight_absorbed_by_an_opaque_piece_percent": 34, "daylight_through_a_10_nm_film_percent": 35, "width_of_hyperbolic_range_eV": 0.0, "absorption_of_a_small_sphere_in_water_um2_per_um3": {"400 to 700 nm": 25, "700 to 1350 nm": 3.9}, "mean_interband_ε2_from_800_to_2500_nm": 35}, "structure": {"cell": {"a": 5.785, "c": 3.96}, "sites": [["Ba", "1a", 0, 0, 0], ["Pt", "3g", 0.5, 0, 0.5], ["Ga", "2c", "1/3", "2/3", 0]], "relaxed_in": "r²SCAN", "starting_structure": "a calculated one from the Open Quantum Materials Database"}, "ground_state": {"method": "r²SCAN", "program": "dft", "energy_above_hull_meV_per_atom": 0, "magnetic_order": "none"}, "notes_on_the_results": {"notes": ["The free electrons' plasma energy is 5.35 eV (3.2 across c and 8.1 along c). The plasmon is given for light polarised along c, where the crystal conducts best. That polarisation's ε₁ first rises through zero at 3.77 eV, but with an ε₂ of 3.5 that is too damped to count as a plasmon. With such a loss a zero counts only if its width is under a fifth of its energy, and this one's width is 1.06 eV. The lowest zero that is sharp, or has little loss, is the plasmon at 12.58 eV.", "Up to 8 eV, the mean ε₂ of the transitions between bands has local peaks of 50 at 1.0 eV and 7.6 at 4.3 eV. For light polarised along c, the ε₂ of the transitions between bands is already over 1 at 0.3 eV, the lowest energy that is looked at, so no onset is given. A clear window, in which it stays under 1 just above the plasmon, is looked for only where the plasmon lies under 5 eV.", "At 633 nm, by axis, ε is −3.4 + 18i across c and −22 + 5.1i along c. Depending on the polarisation, it reflects 56% across c and 91% along c, a contrast of 35 points.", "Between 0.5 and 5 eV, a small sphere of it in water absorbs with its most prominent peak at 3.23 eV, where its cross-section for each volume is 60 μm² per μm³ and ε is −3.1 + 3.3i for the polarisation that absorbs most. The sphere's plasmon needs ε₁ near −3.5 and a small ε₂.", "From 6.34 eV to 7.04 eV, ε₁ is negative for one polarisation and positive for another, and that is the widest of several such stretches. But to count as hyperbolic it has to be larger in size than ε₂ in both, and no such range is 0.05 eV wide. Within that stretch it comes nearest at 6.88 eV, where ε is 0.71 + 5.8i across c and −1.2 + 4.6i along c."]}, "run_times": {"this_property": ["r²SCAN single point with independent-particle optics (6 atoms, 704 k-points, 102 bands, k·p interpolation between the k-points): 65 s on 4 vCPUs (AMD EPYC)."]}}